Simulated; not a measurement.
{"formula": "Ta4Nb5Rh2", "space_group": "C2/m", "property": "Bader charges", "method": {"name": "r²SCAN, with Bader's analysis of the density", "program": "our DFT code", "known_error": "In our tests on over 100 crystals, our DFT code's and VASP's mean charges of an element differed by 0.01 e in the median, and by about 0.3 e at most, in perchlorates, where our DFT code's match a calculation with all the electrons."}, "notes": ["Sites are numbered by element in the order of the structure's list, and are given only where an element's atoms differ by 0.05 e or more.", "A Bader charge is not an oxidation state: in a salt it's usually smaller, and in an alloy it also counts how the atoms share the space.", "Our own script averages the atoms' charges, and gives any maximum of the density on a bond between two like atoms of a non-metal or metalloid to those atoms.", "Electrons between the atoms, as in an electride, count as an atom's unless the density has a maximum there.", "The values leave out spin–orbit coupling."], "values": {"mean_charges_e": {"Ta": 0.27, "Nb": 0.33, "Rh": -1.35}, "charges_of_unlike_sites_e": {"Ta1": -0.02, "Ta2": 0.56, "Nb1": 0.14, "Nb2": 0.36, "Nb3": 0.39}, "mean_basin_volumes_Å3": {"Ta": 17.0, "Nb": 16.3, "Rh": 19.7}}, "structure": {"cell": {"a": 16.416, "b": 3.304, "c": 7.214, "beta": 104.95}, "sites": [["Ta", "4i", 0.182, 0, 0.9052], ["Ta", "4i", 0.4554, 0, 0.2799], ["Nb", "2a", 0, 0, 0], ["Nb", "4i", 0.2731, 0, 0.367], ["Nb", "4i", 0.3669, 0, 0.8214], ["Rh", "4i", 0.0888, 0, 0.4557]], "relaxed_in": "r²SCAN", "starting_structure": "a calculated one from the Alexandria database"}, "ground_state": {"method": "r²SCAN", "program": "our DFT code", "energy_above_hull_meV_per_atom": 32, "magnetic_order": "none"}, "run_times": {"this_property": ["Our DFT code, r²SCAN single point with Bader charges (11 atoms, 525 k-points): 42 s on 16 vCPUs (Intel Xeon)."]}}